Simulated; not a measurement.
{"formula": "Sr3SbO6", "space_group": "R-3", "property": "Bader charges", "method": {"name": "r²SCAN, with Bader's analysis of the density", "program": "our DFT code", "known_error": "In our tests on over 100 crystals, our DFT code's and VASP's mean charges of an element differed by 0.01 e in the median, and by about 0.3 e at most, in perchlorates, where our DFT code's match a calculation with all the electrons."}, "notes": ["A Bader charge is not an oxidation state: in a salt it's usually smaller, and in an alloy it also counts how the atoms share the space.", "Our own script averages the atoms' charges, and gives any maximum of the density on a bond between two like atoms of a non-metal or metalloid to those atoms.", "Electrons between the atoms, as in an electride, count as an atom's unless the density has a maximum there.", "The values leave out spin–orbit coupling.", "The remaining notes are on the crystal's structure and ground state.", "r²SCAN can give a metal moments that are too large, or that the real one lacks, and can choose the wrong order."], "caution": "The crystal's structure or ground state is in some doubt; see the notes after the results.", "values": {"mean_charges_e": {"Sr": 1.61, "Sb": 3.04, "O": -1.31}, "mean_basin_volumes_Å3": {"Sr": 17.8, "Sb": 9.1, "O": 17.3}}, "structure": {"cell": {"a": 9.959, "c": 11.595}, "sites": [["Sr", "18f", 0.0371, 0.2683, 0.2079], ["Sb", "3a", 0, 0, 0], ["Sb", "3b", 0, 0, 0.5], ["O", "18f", 0.0251, 0.1725, 0.8978], ["O", "18f", 0.0275, 0.1815, 0.4072]], "relaxed_in": "r²SCAN", "starting_structure": "a calculated one from the Open Quantum Materials Database"}, "ground_state": {"method": "r²SCAN", "program": "our DFT code", "energy_above_hull_meV_per_atom": 84, "magnetic_order": "ferromagnetic"}, "notes_on_the_results": {"notes": ["The remaining notes are on the crystal's structure and ground state.", "The crystal's carriers and moments are those of holes in its anions' p bands. A functional without exact exchange spreads such holes too far, and so can a hybrid on the same symmetric structure. A real crystal would probably trap them, on single anions or in bonds between two, and not be a magnetic metal."]}, "run_times": {"this_property": ["Our DFT code, r²SCAN single point with Bader charges (20 atoms, 432 k-points, spin-polarised): 72 s on 16 vCPUs (AMD EPYC)."]}}